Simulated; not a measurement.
{"formula": "Y5Rh4Ge10", "space_group": "P4/mbm", "property": "electric field gradients and quadrupole couplings", "method": {"name": "r²SCAN", "program": "dft", "known_error": "In our tests on 74 crystals, 83 quadrupole couplings of various elements lay typically 10% from the measured ones, and within 25% four times in five, though small ones can be far off."}, "notes": ["The gradients are for atoms at rest. Vzz is the tensor's principal value of largest size. A coupling is the size of eQVzz/h, for the isotope's tabulated quadrupole moment Q (Stone, IAEA, INDC(NDS)-0833, 2021). A site's number counts its element's sites in the structure's order."], "caution": "Some of these results are doubtful; see the notes after them.", "structure": {"cell": {"a": 12.986, "c": 4.293}, "sites": [["Y", "2a", 0, 0, 0], ["Y", "4h", 0.1127, 0.6127, 0.5], ["Y", "4h", 0.3252, 0.8252, 0.5], ["Rh", "8i", 0.0214, 0.2446, 0], ["Ge", "4g", 0.4329, 0.9329, 0], ["Ge", "8i", 0.1615, 0.7992, 0], ["Ge", "8j", 0.0031, 0.1586, 0.5]], "relaxed_in": "r²SCAN", "starting_structure": "a calculated one from the Materials Project"}, "values": {"sites": {"Y1": {"Vzz_1e21_V_per_m2": 3.61, "asymmetry": 0.0}, "Y2": {"Vzz_1e21_V_per_m2": -2.44, "asymmetry": 0.39}, "Y3": {"Vzz_1e21_V_per_m2": 2.96, "asymmetry": 0.14}, "Rh": {"Vzz_1e21_V_per_m2": -4.03, "asymmetry": 0.65}, "Ge1": {"Vzz_1e21_V_per_m2": -4.31, "asymmetry": 0.91, "Vzz_axis": "at right angles to c", "isotope": "73Ge", "quadrupole_coupling_size_MHz": 20.4, "highest_NQR_line_MHz": 3.16}, "Ge2": {"Vzz_1e21_V_per_m2": -11.0, "asymmetry": 0.33, "Vzz_axis": "at right angles to c", "isotope": "73Ge", "quadrupole_coupling_size_MHz": 52.1, "highest_NQR_line_MHz": 8.6}, "Ge3": {"Vzz_1e21_V_per_m2": 17.2, "asymmetry": 0.31, "Vzz_axis": "at right angles to c", "isotope": "73Ge", "quadrupole_coupling_size_MHz": 81.4, "highest_NQR_line_MHz": 13.5}}}, "ground_state": {"method": "r²SCAN", "program": "dft", "energy_above_hull_meV_per_atom": 1, "magnetic_order": "none"}, "notes_on_the_results": {"notes": ["By Löwdin's projections, Ge1's p orbital along the axis of Vzz holds 1.10 electrons, and the two across it 1.00 each on average; Ge2's p orbital along the axis of Vzz holds 1.06 electrons, and the two across it 0.90 each on average; Ge3's p orbital along the axis of Vzz holds 0.75 electrons, and the two across it 1.00 each on average. These counts move charge from anions to cations, so they compare only between sites with like neighbours, and to about 0.03 electron. In our tests such counts followed large changes of a gradient, but not always those of about 10%.", "At Y1, Y2, Y3 and Rh, a coarser mesh of k-points may change the gradient by up to a quarter, or by 0.04 × 10²¹ V/m² where it is small.", "Where the asymmetry is near 1, Vzz's sign and axis say little."]}, "run_times": {"this_property": ["r²SCAN single point with electric field gradients, 2 runs (38 atoms): 31 s (80 k-points) and 44 s (144 k-points) on 16 vCPUs (AMD EPYC).", "r²SCAN single point (38 atoms, 126 k-points): 38 s on 16 vCPUs (AMD EPYC).", "Together these used 30 vCPU-minutes."]}}